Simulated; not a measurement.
{"property": "XPS core-level shifts at a defect", "host": "monoclinic ZrO₂", "formula": "ZrO2", "space_group": "P2_1/c", "defect": "Nb on a site of Zr next to a vacancy of Zr", "symbol": "Nb_Zr–v_Zr(-3)", "charge": -3, "series": ["Core-level shifts of Nb in monoclinic ZrO₂", "Core-level shifts of the host's atoms around a guest on a site of Zr next to a vacancy of Zr in monoclinic ZrO₂"], "method": "Every value is calculated by DFT, and not measured, in the plane-wave PAW program VASP 6.6.1. The cell has 144 sites, on a lattice from r²SCAN in our DFT code, with one mean-value k-point, a cutoff of 410 eV and the PAW files Nb_sv, O and Zr_sv. The start is the lowest state of this charge in an earlier search of many sites, shapes and spins, in r²SCAN and HSE06. Its relaxation is in the meta-GGA r²SCAN, as a closed shell. That state's bonds, charges and core levels are used to choose at most three atoms, within 5.5 Å of the defect. On that structure, r²SCAN, the screened hybrid HSE06 and the GGA PBEsol give each one's binding energy as the difference of two total energies (ΔSCF), without and with a whole core hole. Its electron leaves the cell, the valence electrons relax, and the atoms and the other core electrons are held. The hole has no spin, and there is no spin–orbit coupling. Such an energy holds a constant of the PAW file, so only its shift is given, from a reference in the same supercell. Our own code aligns each cell with the perfect one by its far atoms' core levels, and takes out the potential of a charged defect's images, as Kumagai and Oba's point charges (Phys. Rev. B 89, 195205) in the crystal's calculated static permittivity. Bader charges are from critic2, with the smooth valence density summed in the whole density's basins, so they can differ from all-electron ones. The warm-ups start from neutral atoms' density, which in a charged cell draws a harmless warning from VASP's mixer (BRMIX).", "definitions": "A positive shift is to a higher binding energy. It's that between two peaks of one sample, with one Fermi level, in the limit of few defects. A defect that moves the Fermi level also moves all the peaks together, which isn't counted. A charged defect's own potential is counted, with no screening by free carriers or by a nearby defect of the other sign. The initial-state part is from the Kohn–Sham core level in the ground state, and the screening part is the rest, which is negative where the electrons screen the hole better than at the reference. The final state is the one that an SCF with a closed shell reached, and there are no satellites, widths or intensities. Few atoms lie beside a dilute defect, so a shift doesn't show that its peak could be seen. A small v is a vacancy.", "lab_check": "This method missed its lab check, whose mark was a mean miss of 25%. On 36 shifts of a host's atom with one or two known bonds changed, r²SCAN's mean miss was 0.63 eV, or 56% of the measured shifts' mean size (59% in HSE06 and 52% in PBEsol). Of the 34 that were measured at 0.3 eV or more, it gave 33 the right sign and 1 almost no shift, but it gave the smaller shift of Si–H in silicon the wrong sign. All are lines of O, C, Si, Ge or As, so no metal's line was checked, and none was measured at a lone defect in a bulk crystal. They are of the same bond at a surface, at an interface or in a film, where its strain, screening and charge differ. Our shift was too large in 13 of the 14 where our defect was charged (mostly O–H), and too small in 15 of the 22 where it was neutral. On 6 shifts between two forms of a guest, mostly in heavily doped or implanted samples, r²SCAN's mean miss was 2.55 eV (89%), with every sign right. Most of that miss is from two shifts in SiO₂ between forms of opposite charge, which it made about 2.5 times too large.", "known_error": "In our tests in r²SCAN, a cell about twice as large moved 35 shifts at 16 charged defects by a mean 0.02 eV (1.5% of their mean size) and at most 0.08, and 12 shifts at 6 neutral ones by a mean 0.04 eV (6%) and at most 0.15, at a deep defect in silicon. A cutoff of 600 eV with harder PAW files for the light elements moved 20 shifts by a mean 0.01 eV (0.7%). Like atoms' core levels in the perfect cells differ by up to 0.04 eV, and mostly by under 0.01, so a shift of under 0.1 eV means little. Searching 61 defects again, with three times the random moves, found a lower state at 7 of their 183 stable charges (4%).", "lines": [{"line": "Nb 3d", "atom": "Nb1", "which": "the defect's own Nb", "neighbours_in_r²SCAN": "7 O at 1.81 to 2.40 Å", "Bader_charge_in_r²SCAN_e": 2.77, "against": "the line of Nb_Zr(+1) in the same crystal", "shift_eV": {"r²SCAN": -1.11, "HSE06": -1.18, "PBEsol": -1.08}, "agreement_between_methods": "The three methods agree on the sign. They span 0.10 eV, or 9% of their mean size.", "parts_in_r²SCAN_eV": {"initial_state": -1.23, "screening": 0.12}, "alignment_and_images_included_in_r²SCAN_eV": -0.8, "reference_sites_in_r²SCAN": [{"neighbours": "7 O at 1.92 to 2.26 Å", "Bader_charge_e": 2.83}]}, {"line": "O 1s", "atom": "O3", "which": "the O whose bonds the defect changes most, or one of several such, which is on or near a site of its own, 1.9 Å from the nearest part of the defect", "neighbours_in_r²SCAN": "1 Nb at 1.86 Å and 1 Zr at 2.03 Å", "Bader_charge_in_r²SCAN_e": -1.1, "against": "the line of O on the same kind of site in the perfect crystal", "shift_eV": {"r²SCAN": -0.62, "HSE06": -0.64, "PBEsol": -0.63}, "shift_from_the_mean_line_of_all_its_sites_eV": {"r²SCAN": -0.85, "HSE06": -0.89, "PBEsol": -0.86}, "agreement_between_methods": "The three methods agree on the sign. They span 0.02 eV, or 3% of their mean size.", "parts_in_r²SCAN_eV": {"initial_state": -0.36, "screening": -0.26}, "alignment_and_images_included_in_r²SCAN_eV": -0.65, "reference_sites_in_r²SCAN": [{"share": 0.5, "neighbours": "4 Zr at 2.15 to 2.27 Å", "Bader_charge_e": -1.36, "shift_from_the_mean_eV": 0.22}, {"is_this_atom's": true, "share": 0.5, "neighbours": "3 Zr at 2.05 to 2.16 Å", "Bader_charge_e": -1.3, "shift_from_the_mean_eV": -0.22}]}, {"line": "O 1s", "atom": "O5", "which": "of the O at and around the defect, the one with the largest initial-state shift, which is on or near a site of its own, 2.1 Å from the nearest part of the defect", "neighbours_in_r²SCAN": "2 Zr at 1.93 to 2.02 Å", "Bader_charge_in_r²SCAN_e": -1.19, "against": "the line of O on the same kind of site in the perfect crystal", "shift_eV": {"r²SCAN": -1.35, "HSE06": -1.42, "PBEsol": -1.3}, "shift_from_the_mean_line_of_all_its_sites_eV": {"r²SCAN": -1.57, "HSE06": -1.67, "PBEsol": -1.53}, "agreement_between_methods": "The three methods agree on the sign. They span 0.12 eV, or 9% of their mean size.", "parts_in_r²SCAN_eV": {"initial_state": -1.22, "screening": -0.13}, "alignment_and_images_included_in_r²SCAN_eV": -0.63, "reference_sites_in_r²SCAN": [{"share": 0.5, "neighbours": "4 Zr at 2.15 to 2.27 Å", "Bader_charge_e": -1.36, "shift_from_the_mean_eV": 0.22}, {"is_this_atom's": true, "share": 0.5, "neighbours": "3 Zr at 2.05 to 2.16 Å", "Bader_charge_e": -1.3, "shift_from_the_mean_eV": -0.22}]}], "structure_in_r²SCAN": {"shape": "One Nb lies on a 7-fold site of Zr, with 7 O at 1.81 to 2.40 Å. A 7-fold site of Zr is empty, 3.13 Å from the Nb.", "largest_force_eV_per_Å": 0.03, "triplet_above_the_closed_shell_at_this_structure_and_k_point_eV": 3.84, "nearest_and_most_shifted_atoms": {"columns": "atom, x, y and z (Å from the defect's middle), Bader charge (e), and initial-state shift (eV; Nb 3d, O 1s and Zr 3d) from its own site in the perfect crystal, or for one of the defect's own atoms from its reference", "rows": ["Nb1 1.146 -0.227 1.040 +2.77 -1.23", "O2 -0.272 0.902 1.097 -1.11 -0.11", "O3 0.711 -0.862 -0.655 -1.10 -0.36", "O4 0.149 -1.695 1.851 -1.26 +0.00", "O5 0.023 1.874 -1.756 -1.19 -1.22", "O6 2.009 1.244 2.544 -1.35 -0.52", "O7 2.417 1.318 -0.044 -1.36 -0.45", "O8 2.992 -1.334 0.186 -1.36 -0.63", "O9 -1.899 -1.374 -2.598 -1.27 -1.10", "O10 2.441 -1.259 2.776 -1.35 -0.44", "O11 -2.853 1.457 0.113 -1.30 -1.04", "O12 -2.369 -1.466 0.242 -1.28 -0.92", "O13 -2.452 1.404 -2.826 -1.30 -1.11", "Zr14 -0.713 2.339 -3.574 +2.63 -0.75", "Zr15 -3.304 2.739 -1.439 +2.66 -0.53", "Zr16 1.780 -2.384 -1.457 +2.64 -0.44", "Zr17 1.693 2.806 -1.484 +2.60 -0.84"]}, "references": {"Nb_Zr(+1)": "One Nb lies on a 7-fold site of Zr, with 7 O at 1.92 to 2.26 Å."}, "primitive_cell_Å": ["5.1534 0.0000 -0.0098", "0.0000 5.2249 0.0000", "-0.8617 0.0000 5.2606"], "supercell_matrix": [[-1, -2, -1], [1, -2, 1], [-2, 1, 1]], "nearest_image_Å": 12.5}, "run_times": ["r²SCAN relaxation in VASP, with core levels and a triplet's single point, 2 runs (143 to 144 atoms): 1,193 to 1,502 s each on 16 vCPUs (AMD EPYC, Intel Xeon).", "r²SCAN relaxation of the perfect cell in VASP, with core levels and Bader charges (144 atoms): 405 s on 16 vCPUs (AMD EPYC).", "r²SCAN single point in VASP, and its Bader charges in critic2, 3 runs (143 to 144 atoms): 184 to 312 s each on 16 vCPUs (AMD EPYC).", "r²SCAN single points without a core hole and with each, in VASP, from a semilocal warm-up, 3 runs (143 to 144 atoms): 598 to 1,109 s each on 16 vCPUs (AMD EPYC, Intel Xeon).", "HSE06 single point without a core hole, in VASP, from a semilocal warm-up, 3 runs (143 to 144 atoms): 890 to 1,351 s each on 16 vCPUs (AMD EPYC, Intel Xeon).", "HSE06 single point with a core hole, in VASP, from a semilocal warm-up, 6 runs (143 to 144 atoms): 756 to 1,373 s each on 16 vCPUs (AMD EPYC, Intel Xeon).", "PBEsol single points without a core hole and with each, in VASP, from a semilocal warm-up, 3 runs (143 to 144 atoms): 247 to 523 s each on 16 vCPUs (AMD EPYC, Intel Xeon).", "PBEsol single point without a core hole, in VASP, from a semilocal warm-up (144 atoms): 140 s on 16 vCPUs (AMD EPYC)."]}